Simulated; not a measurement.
{"material": "amorphous SiO₂/largely crystalline HfO₂ with an oxide layer of 50% Sr and 50% Zr, at 10.9×10¹⁴ cations/cm²", "family": "thinner and thicker dipole layers between amorphous silica and largely crystalline hafnia", "design": {"dopant": "Zr", "codopant": "Sr", "share": 50, "cations": 12}, "added_cations_1e14_per_cm2": {"Sr": 5.44, "Zr": 5.44}, "method": "Learned potentials made this structure. NEP89 quenched the two films, and PET-MAD relaxed them, and then, with every mass set to 25 u, melted the middle of the stack at 5000 K, held it at 3200 K for 4.5 ps, cooled it to 1400 K in 9 ps and then to 100 K, and relaxed it. r²SCAN at 500 eV (PAW, Γ point, dipole correction) then relaxed it for up to 12 steps, towards 0.12 eV/Å. Atoms tagged 0 stayed where the potentials put them, and those tagged 2 moved as one body. The undoped stacks' and crystalline oxides' values were calculated beforehand in the DFT code, with the same PAW files. A threshold shift is the vacuum step of a blank, which is the same stack with a layer of HfO₂, less this stack's. The blank's layer has as many cations as this one. What HSE06 adds to the blank is taken from a blank with eight. No cell was tested for whether bonds still join the silica to the hafnia.", "check_against_measurements": "At this dose the method failed its check. With La, Al and Y, mean shifts from the blank were 0.37 V off, where predicting no shift gives 0.29, though the three came out in the measured order. From the stack with no layer, which wasn't the check's zero, they were 0.20 V off. The measured values were interpolated or scaled from other doses, and the other elements and quantities are unchecked at this one. Measured with Sr alone, in other stacks: the most negative of five caps of unknown dose (Kirsch et al., Applied Physics Letters, 2008), whose shifts were 0.25 to 0.6 V in size (Sivasubramani et al., VLSI Symposium 2007). No measured shift was compared for Zr.", "limits": "There is no silicon channel, gate metal or fixed charge, and the layer was put at the interface by hand. The potentials have no explicit long-range electrostatics. PET-MAD's energies favour large dipoles more than r²SCAN's do, so it probably exaggerates differences between layers. The slab's free faces can set its gap. The melt's height is fixed by an assumed volume for each oxide, which the added thickness mostly repeats.", "note": "This is one small glass. Its step scatters from glass to glass by 0.6 to 1.2 V, depending on the layer, so only the mean of many is a prediction. A state's shares are as the DFT code divides it among the atoms, and another division would give other shares.", "zero_of_the_shifts": "The blank only adds HfO₂ to HfO₂, which should shift nothing, yet its vacuum step lies 0.41 ± 0.05 V from that of the stack with no layer, for an unknown cause. So the zero of these shifts is unsure by about that much, and those from the blank were mostly more negative than the measured ones.", "threshold_shift_of_all_cells_V": {"mean": -0.906, "standard_error": 0.074, "cells": 127, "mean_from_the_stack_with_no_layer": -0.501}, "r2SCAN": {"vacuum_step_hafnia_less_silica_eV": -1.213, "slab_gap_eV": 3.937, "highest_filled_state_shares": {"Si": 0.05, "O": 0.94, "Hf": 0.0, "Sr": 0.01, "Zr": 0.0}, "lowest_empty_state_shares": {"Si": 0.01, "O": 0.37, "Hf": 0.08, "Sr": 0.02, "Zr": 0.52}, "threshold_shift_V": -0.136, "largest_force_left_eV_per_angstrom": 0.103, "dopants": {"Sr": {"effective_coordination_number": 5.81, "oxygen_bond_angstrom": 2.54, "share_of_its_oxygens_on_Si": 0.5, "share_of_its_oxygens_on_Hf": 0.47}, "Zr": {"effective_coordination_number": 5.57, "oxygen_bond_angstrom": 2.101, "share_of_its_oxygens_on_Si": 0.41, "share_of_its_oxygens_on_Hf": 0.48}}, "Si_O_Si_bridges": 40, "oxygens_on_one_Si": 16, "O_O_bonds": 0}, "structure_from_the_learned_potentials": {"cell_angstrom": [10.5, 10.5, 30.0], "elements": "Si O Si Si Si O O O O Si O O Si O O O O O Si O O Si O O Si Si O Si O Si O O O O Si O O Si O Si O O O Si Si O Si Si Si O Si O O O Si O O O O O O O O Si O O O O O Si O O O Hf Hf Hf Hf Hf Hf O Hf O Hf O O O O O Hf Hf O O O O Hf O O O Hf O O O O O Hf O O O O Hf Hf Hf Hf O O O O O O O O Hf O Hf O O O Hf O O O O Hf O O O O Hf O Hf O O Hf O Sr Zr O O O O O Zr Sr O O O O O O Zr Sr O O Sr O O Zr O Sr Zr O O Sr Zr", "tags": "111101100011101111100011001001100010010001111001001111000110010000110111121221211111212122211222211112121211212212112211112112211122112222221222111111111111111111111111111111", "positions_angstrom": [[8.604, 8.292, 11.985], [9.768, 9.251, 12.664], [4.36, 4.42, 11.553], [2.121, 6.935, 9.188], [8.864, 7.868, 6.167], [10.135, 2.269, 11.863], [1.182, 5.727, 9.492], [5.533, 2.681, 6.505], [7.373, 4.471, 5.865], [2.384, 2.802, 8.72], [1.114, 8.692, 14.552], [9.3, 3.974, 10.086], [4.94, 2.146, 13.419], [10.433, 10.126, 8.395], [3.237, 9.95, 9.918], [9.042, 1.398, 9.609], [8.996, 7.996, 10.396], [3.504, 1.906, 9.554], [7.925, 7.52, 9.226], [9.747, 3.645, 5.216], [7.304, 3.575, 8.309], [9.928, 2.061, 5.596], [3.184, 7.339, 14.264], [2.255, 7.698, 10.704], [4.35, 5.27, 8.624], [6.373, 3.944, 7.015], [0.008, 5.804, 14.269], [0.784, 9.171, 7.383], [3.167, 4.187, 8.505], [10.489, 4.302, 14.92], [6.534, 5.462, 15.487], [6.188, 0.344, 5.486], [8.029, 0.079, 7.331], [1.421, 7.861, 8.069], [10.008, 2.519, 10.307], [2.064, 2.247, 7.257], [4.922, 0.519, 7.838], [6.076, 9.223, 10.835], [10.311, 8.581, 6.246], [8.949, 4.845, 5.997], [3.718, 6.763, 8.704], [9.064, 8.299, 14.993], [4.895, 2.884, 11.955], [8.481, 4.58, 8.835], [4.352, 0.536, 9.357], [1.906, 10.106, 6.7], [2.13, 1.106, 6.123], [10.095, 9.269, 14.278], [5.07, 1.144, 6.338], [5.334, 5.141, 7.356], [2.672, 8.873, 14.14], [5.035, 5.425, 12.667], [3.55, 9.749, 15.195], [7.786, 5.924, 9.381], [7.746, 10.481, 5.725], [3.649, 1.097, 5.54], [9.071, 6.394, 5.492], [4.982, 4.873, 10.097], [5.648, 0.205, 10.294], [9.815, 1.931, 7.225], [0.899, 1.515, 5.125], [5.278, 0.568, 13.308], [9.45, 4.824, 7.554], [9.256, 0.728, 8.164], [8.181, 7.773, 7.652], [7.981, 8.925, 5.286], [2.762, 4.391, 11.694], [7.264, 9.257, 11.938], [8.751, 1.072, 5.008], [3.227, 8.897, 11.168], [6.56, 8.311, 9.586], [1.045, 2.631, 9.668], [1.789, 6.633, 21.313], [7.118, 9.27, 24.563], [3.63, 0.005, 20.768], [8.868, 6.686, 23.464], [5.365, 1.434, 23.461], [3.592, 5.519, 20.754], [5.366, 6.683, 23.465], [2.117, 4.138, 20.848], [5.797, 2.546, 19.639], [5.486, 10.019, 16.96], [5.668, 9.836, 14.866], [6.667, 2.833, 17.615], [1.864, 0.064, 24.932], [7.386, 3.529, 20.295], [0.121, 5.277, 22.984], [0.603, 0.874, 19.049], [0.117, 9.272, 24.563], [1.866, 6.684, 23.468], [0.113, 0.026, 22.979], [1.987, 9.33, 21.027], [1.862, 1.352, 21.296], [3.614, 0.021, 22.977], [0.117, 4.02, 24.565], [7.117, 2.547, 23.173], [1.864, 2.87, 24.989], [5.39, 6.44, 21.299], [7.097, 5.406, 20.757], [5.191, 9.317, 20.873], [8.92, 6.128, 21.313], [8.868, 8.121, 24.99], [7.255, 0.43, 15.299], [5.366, 0.062, 24.934], [7.027, 10.214, 20.886], [0.117, 7.802, 23.173], [0.224, 6.438, 19.117], [4.862, 4.288, 19.823], [8.864, 0.063, 24.938], [1.664, 2.65, 19.559], [8.868, 1.434, 23.463], [3.617, 9.27, 24.562], [0.26, 5.284, 20.813], [1.866, 8.124, 24.992], [3.244, 6.712, 19.172], [4.767, 8.5, 11.478], [7.118, 0.02, 22.978], [3.616, 7.796, 23.176], [3.291, 9.428, 18.822], [7.587, 8.626, 19.893], [2.388, 3.361, 17.919], [7.49, 0.635, 17.283], [0.116, 2.554, 23.17], [1.701, 8.044, 19.509], [8.72, 9.56, 17.605], [7.117, 7.797, 23.174], [8.863, 5.312, 24.935], [3.652, 0.359, 17.395], [8.844, 0.758, 21.291], [10.404, 3.634, 19.735], [5.366, 2.87, 24.987], [3.612, 5.269, 22.982], [0.178, 0.009, 20.873], [5.404, 1.389, 21.321], [7.114, 5.271, 22.979], [3.615, 2.547, 23.174], [5.364, 5.312, 24.937], [3.615, 4.019, 24.565], [8.868, 2.871, 24.991], [1.864, 1.436, 23.46], [3.791, 1.425, 19.207], [5.367, 8.121, 24.988], [7.116, 4.018, 24.563], [1.866, 5.313, 24.944], [2.027, 2.103, 12.225], [5.649, 3.614, 16.052], [6.748, 0.729, 19.175], [6.151, 2.84, 14.295], [10.217, 8.763, 20.075], [0.733, 4.372, 16.363], [0.851, 8.743, 17.691], [8.419, 6.389, 14.917], [1.169, 6.761, 16.338], [3.938, 4.728, 15.645], [0.872, 3.122, 14.25], [8.876, 4.093, 15.06], [8.433, 6.911, 12.784], [9.189, 1.641, 17.149], [7.494, 6.2, 18.968], [2.427, 3.016, 15.946], [8.948, 4.102, 17.842], [10.139, 0.209, 14.984], [3.49, 2.373, 14.113], [8.68, 1.875, 13.878], [2.67, 9.5, 12.602], [9.092, 6.515, 16.816], [8.996, 7.716, 18.694], [4.327, 2.117, 16.554], [5.391, 7.916, 18.915], [0.078, 0.118, 17.143], [6.02, 7.925, 14.572], [1.891, 1.022, 16.57], [0.653, 5.677, 11.705], [4.887, 6.233, 14.404]]}, "structure_after_r2SCAN": {"cell_angstrom": [10.5, 10.5, 30.0], "elements": "Si O Si Si Si O O O O Si O O Si O O O O O Si O O Si O O Si Si O Si O Si O O O O Si O O Si O Si O O O Si Si O Si Si Si O Si O O O Si O O O O O O O O Si O O O O O Si O O O Hf Hf Hf Hf Hf Hf O Hf O Hf O O O O O Hf Hf O O O O Hf O O O Hf O O O O O Hf O O O O Hf Hf Hf Hf O O O O O O O O Hf O Hf O O O Hf O O O O Hf O O O O Hf O Hf O O Hf O Sr Zr O O O O O Zr Sr O O O O O O Zr Sr O O Sr O O Zr O Sr Zr O O Sr Zr", "tags": "111101100011101111100011001001100010010001111001001111000110010000110111121221211111212122211222211112121211212212112211112112211122112222221222111111111111111111111111111111", "positions_angstrom": [[8.797, 8.386, 11.888], [9.99, 9.353, 12.507], [4.524, 4.445, 11.459], [2.137, 6.957, 9.198], [8.864, 7.868, 6.167], [10.267, 2.291, 11.83], [1.204, 5.747, 9.509], [5.533, 2.681, 6.505], [7.373, 4.471, 5.865], [2.384, 2.802, 8.72], [1.318, 8.782, 14.481], [9.306, 3.954, 10.074], [5.216, 2.262, 13.23], [10.433, 10.126, 8.395], [3.312, 9.925, 9.873], [9.059, 1.388, 9.617], [9.088, 8.072, 10.292], [3.503, 1.894, 9.563], [7.967, 7.53, 9.222], [9.747, 3.645, 5.216], [7.304, 3.575, 8.309], [9.928, 2.061, 5.596], [3.416, 7.472, 14.208], [2.333, 7.711, 10.717], [4.35, 5.27, 8.624], [6.373, 3.944, 7.015], [0.299, 6.019, 14.224], [0.784, 9.171, 7.383], [3.167, 4.187, 8.505], [10.774, 4.5, 14.825], [6.847, 5.674, 15.279], [6.188, 0.344, 5.486], [8.029, 0.079, 7.331], [1.421, 7.861, 8.069], [10.036, 2.517, 10.288], [2.064, 2.247, 7.257], [4.922, 0.519, 7.838], [6.168, 9.255, 10.832], [10.311, 8.581, 6.246], [8.949, 4.845, 5.997], [3.718, 6.763, 8.704], [9.2, 8.556, 14.823], [5.158, 2.941, 11.753], [8.483, 4.581, 8.84], [4.396, 0.546, 9.359], [1.906, 10.106, 6.7], [2.13, 1.106, 6.123], [10.332, 9.421, 14.124], [5.07, 1.144, 6.338], [5.334, 5.141, 7.356], [2.882, 8.998, 14.091], [5.199, 5.482, 12.533], [3.807, 9.895, 15.091], [7.832, 5.937, 9.408], [7.746, 10.481, 5.725], [3.649, 1.097, 5.54], [9.071, 6.394, 5.492], [5.103, 4.91, 10.009], [5.703, 0.226, 10.284], [9.815, 1.931, 7.225], [0.899, 1.515, 5.125], [5.502, 0.675, 13.162], [9.45, 4.824, 7.554], [9.256, 0.728, 8.164], [8.181, 7.773, 7.652], [7.981, 8.925, 5.286], [2.934, 4.354, 11.592], [7.406, 9.296, 11.887], [8.751, 1.072, 5.008], [3.32, 8.909, 11.143], [6.605, 8.318, 9.589], [1.052, 2.641, 9.637], [2.274, 7.022, 21.062], [7.606, 9.695, 24.303], [4.104, 0.377, 20.545], [9.356, 7.111, 23.204], [5.854, 1.86, 23.202], [4.08, 5.901, 20.506], [5.854, 7.109, 23.206], [2.604, 4.522, 20.57], [6.248, 2.877, 19.367], [5.833, 10.232, 16.798], [5.948, 9.997, 14.718], [7.041, 3.07, 17.361], [2.353, 0.49, 24.673], [7.875, 3.856, 19.97], [0.609, 5.703, 22.725], [1.06, 1.243, 18.784], [0.606, 9.698, 24.304], [2.354, 7.11, 23.209], [0.602, 0.452, 22.72], [2.444, 9.72, 20.836], [2.34, 1.749, 21.037], [4.103, 0.447, 22.718], [0.606, 4.446, 24.306], [7.606, 2.972, 22.914], [2.353, 3.296, 24.73], [5.866, 6.841, 21.048], [7.53, 5.72, 20.514], [5.669, 9.704, 20.67], [9.385, 6.49, 21.006], [9.356, 8.547, 24.731], [7.568, 0.564, 15.096], [5.854, 0.488, 24.675], [7.51, 10.572, 20.665], [0.606, 8.228, 22.914], [0.73, 6.793, 18.879], [5.381, 4.644, 19.656], [9.353, 0.489, 24.679], [2.141, 3.019, 19.307], [9.356, 1.86, 23.204], [4.106, 9.696, 24.302], [0.747, 5.646, 20.565], [2.355, 8.55, 24.732], [3.715, 7.058, 18.91], [4.862, 8.52, 11.485], [7.607, 0.446, 22.718], [4.104, 8.222, 22.917], [3.744, 9.765, 18.67], [8.07, 8.97, 19.72], [2.905, 3.696, 17.673], [7.886, 0.811, 17.057], [0.605, 2.98, 22.911], [2.184, 8.422, 19.313], [9.152, 9.79, 17.393], [7.606, 8.222, 22.915], [9.352, 5.738, 24.676], [4.013, 0.632, 17.178], [9.326, 1.145, 21.028], [10.883, 3.996, 19.502], [5.855, 3.296, 24.728], [4.101, 5.695, 22.722], [0.654, 0.391, 20.618], [5.881, 1.783, 21.072], [7.603, 5.696, 22.72], [4.104, 2.973, 22.915], [5.853, 5.737, 24.678], [4.104, 4.444, 24.306], [9.357, 3.297, 24.732], [2.352, 1.862, 23.2], [4.26, 1.758, 18.95], [5.855, 8.547, 24.729], [7.605, 4.444, 24.304], [2.355, 5.739, 24.685], [2.179, 2.066, 12.152], [6.034, 3.812, 15.803], [7.196, 1.032, 18.943], [6.455, 2.975, 14.054], [10.703, 9.141, 19.828], [1.034, 4.503, 16.255], [1.359, 9.074, 17.458], [8.737, 6.601, 14.819], [1.565, 6.895, 16.314], [4.284, 4.915, 15.435], [1.168, 3.41, 14.042], [9.168, 4.282, 14.966], [8.692, 7.0, 12.695], [9.542, 1.86, 16.875], [7.872, 6.551, 18.755], [2.803, 3.277, 15.714], [9.287, 4.298, 17.705], [10.497, 0.391, 14.754], [3.77, 2.546, 13.908], [8.942, 2.078, 13.818], [2.814, 9.609, 12.547], [9.5, 6.774, 16.683], [9.437, 7.997, 18.539], [4.709, 2.315, 16.282], [5.861, 8.291, 18.705], [0.494, 0.384, 16.916], [6.257, 8.105, 14.42], [2.259, 1.318, 16.325], [0.806, 5.571, 11.73], [5.157, 6.413, 14.214]]}, "run_times": ["melt and quench of 2 cells with the learned potential PET-MAD, 64 runs (174 atoms): 2,868 to 5,263 s each on 4 vCPUs (AMD EPYC, Intel Xeon).", "r²SCAN relaxation, 127 runs (174 atoms): 126 to 1,047 s each on 16 vCPUs (AMD EPYC, Intel Xeon).", "HSE06 single point, 4 runs (174 atoms): 421 to 773 s each on 16 vCPUs (AMD EPYC)."]}